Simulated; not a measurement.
{"title": "Zn(C₂H₅)₂(g) → ZnC₂H₅* + C₂H₅*, at two bonded surface atoms (bare Ga and bare P) on GaP(110)", "sort": "dissociative adsorption", "process": "epitaxy on GaP from the vapour, or its doping, pretreatment or contamination", "equation": "Zn(C₂H₅)₂(g) → ZnC₂H₅* + C₂H₅*", "surface": "GaP(110): unreconstructed, and the face of cleavage rather than the usual one of growth. It is clean. The site is two bonded surface atoms (Ga and P), which are bare. In the equation, * marks a group on the surface.", "molecules": ["diethylzinc"], "series": [{"series": "dissociative adsorption, as the reaction changes (crystal: GaP; face: (110); cover of the other sites: none; at two bonded surface atoms (bare Ga and bare P))", "what_changes": "the reaction", "here": "Zn(C₂H₅)₂(g) → ZnC₂H₅* + C₂H₅*"}, {"series": "dissociative adsorption, as the crystal changes (reaction: Zn(C₂H₅)₂(g) → ZnC₂H₅* + C₂H₅*; face: (110); cover of the other sites: none; site: two bonded surface atoms)", "what_changes": "the crystal", "here": "GaP, at two bonded surface atoms (bare Ga and bare P)"}, {"series": "dissociative adsorption, as the face changes (reaction: Zn(C₂H₅)₂(g) → ZnC₂H₅* + C₂H₅*; crystal: GaP; cover of the other sites: none)", "what_changes": "the face", "here": "(110), at two bonded surface atoms (bare Ga and bare P)"}], "method": {"slab": "The slab has 5 atomic layers, and was built at the bulk's r²SCAN+rVV10 lattice constants. Its lowest layer is held, as is the underside's ending of H. The top's reconstruction and cover were chosen, and weren't tested against others. For this record DFT relaxed all but the 24 held atoms of the slab's 72 (Ga₃₀P₃₀H₁₂), in a periodic cell of 11.53 by 10.87 Å at 90° (1.25 nm²) that is 27.5 Å high. Any DFT that went into making the slab beforehand, as for its lattice constants, was done in our DFT code, another plane-wave PAW code.", "dft": "Plane-wave PAW DFT in VASP 6.6.1, with a cutoff of 500 eV, a 2×2 mesh of k-points shifted from Γ by 0.5 and 0.5 of a step, Gaussian smearing of 0.02 eV and a dipole correction. Each gas is one molecule in a box, at the same cutoff. The PAW datasets are VASP's C_GW_new, Ga_d, H_GW, P_h and Zn_GW, whose projectors are applied in real space on slabs. Structures were converged on r²SCAN+rVV10's own forces, to 0.03 eV/Å unless a doubt says otherwise, by our optimiser, in which a learned potential only chooses the next point. Each energy is then a single point from a fresh start, with its total moment held at a whole number. Where a closed shell on a slab had orbitals that polarise easily, or a narrow gap, a start with opposed moments was tried too, and a triplet if that won, if the gap was narrow or, in r²SCAN+rVV10, if one atom had filled and empty levels close together. A molecule with a small gap was tried at other total moments. Other methods began from r²SCAN+rVV10's moments, and on a slab kept an open shell's total. The lowest state is given, and that search can miss a lower one. The values in HSE06-D3(BJ), rev-vdW-DF2 and RPBE are such single points on r²SCAN+rVV10's structures, and not those methods' own minima or saddles. RPBE has no dispersion term, so can put a state that dispersion binds, as it does a large adsorbed molecule, far too high. Short launches in RPBE start each run, seed its spins, and print the charges of r²SCAN+rVV10's orbitals, which they then hold still. Their energies and forces, of which VASP can warn, aren't used.", "search": "Paths were searched with the potential PET-MAD (PET-MAD-S 1.6, learned from r²SCAN without spin), with D3(BJ) added. From 2 choices of reacting atoms it relaxed 136 poses with the bonds half made, tried to climb from 17 of them to saddles, and drove the bonds from 10 other starts, and found 17 paths, repeats included. The choices were of these sorts: ZnC₂H₅ goes to the Ga atom and C₂H₅ to the P atom; ZnC₂H₅ goes to the P atom and C₂H₅ to the Ga atom. One of the lowest paths was then tried in DFT. A lower path, or another reaction altogether, may exist. Any barrier between the gas and the path's start wasn't searched for in DFT."}, "known_errors": ["This sort of step missed our check against measurements. Against 3 measured activation energies of hydrides' and HCl's sticking on Si(001) and Ge(001), with zero-point terms added and the lowest of our mechanisms for each, r²SCAN+rVV10 was off by 0.33 eV on average (98% of their mean size), and too low in each. On the same structures the error was 0.26 eV (77%) in HSE06-D3(BJ), 0.21 eV (62%) in rev-vdW-DF2, 0.19 eV (57%) in RPBE. An apparent activation energy of sticking is only a rough measure of the saddle's energy from the gas. These checks, and any counts of repeated searches, are from calculations in our DFT code, another code. On our DFT code's structures for 81 cases, VASP's barriers and energies differed from that code's by a mean 0.016 eV in r²SCAN+rVV10 (1.4% of their mean size), by 0.009 eV or less in HSE06-D3(BJ) and RPBE (under 1%), and by 0.031 eV in rev-vdW-DF2 (3%). In the 38 quickest of 64 cases that were repeated whole, r²SCAN+rVV10's values differed by a median 0.013 eV (1%). But three of those searches ended with another path or site, and had values up to fourfold, or 1.5 eV, apart.", "In 94 random steps of this kind, a second search with two to four times the tries found a path more than 0.1 eV lower, or one with no barrier, in 6, where barriers averaged 1.0 eV. Six slower ones hadn't ended, and neither search can find a mechanism that wasn't among its routes.", "In our DFT code, a finer k-mesh moved barriers and reaction energies by under 0.01 eV on average (under 1%), and by 0.17 eV at most.", "Energies are electronic ones, extrapolated to no smearing, with no zero-point, thermal or entropy terms and no spin–orbit coupling. They hold for this slab and coverage, and the slab's size wasn't varied for this case."], "reacting_bonds": {"site_and_mechanism": "ZnC₂H₅ goes to the P atom and C₂H₅ to the Ga atom", "bonds_to_form": ["Zn73–P2", "C74–Ga5"], "bonds_to_break": ["Zn73–C74"]}, "outcome": "No barrier was found along this path. DFT followed it downhill to the reacted state. It starts 0.37 eV below the reactants apart, with the gas's nearest atom 3.2 Å from one of the surface's. The gas can also stay whole, as the adsorbed complex, and the barrier from that is unknown.", "values": [{"quantity": "barrier from the path's start to its end", "definition": "No saddle was found, in r²SCAN+rVV10. The other methods didn't test that.", "eV": {"r²SCAN+rVV10": 0.0}}, {"quantity": "adsorption energy", "definition": "The energy of the adsorbed complex less that of the reactants apart. It's negative where the gas binds, before it reacts. Only places near the reacting sites were searched.", "eV": {"r²SCAN+rVV10": -1.13, "HSE06-D3(BJ)": -1.24, "rev-vdW-DF2": -0.87, "RPBE": 0.3}, "agreement": "The slab's 3 methods with dispersion agree on the sign, and span 0.37 eV, or 33% of r²SCAN+rVV10's value. RPBE, without dispersion, has the opposite sign to r²SCAN+rVV10."}, {"quantity": "reaction energy", "definition": "The energy of the path's end less that of the reactants apart. It's negative where the step releases energy. The product is the minimum in which this path ends, and may not be the lowest.", "eV": {"r²SCAN+rVV10": -1.79, "HSE06-D3(BJ)": -1.97, "rev-vdW-DF2": -1.55, "RPBE": -0.52}, "agreement": "The slab's 3 methods with dispersion agree on the sign, and span 0.42 eV, or 23% of r²SCAN+rVV10's value. RPBE, without dispersion, has the same sign as r²SCAN+rVV10."}], "notes": ["HSE06-D3(BJ)'s exact exchange is on VASP's coarser grid (PRECFOCK = Fast). "], "states": {"about": "All of these are r²SCAN+rVV10's, unless a key names another method. An atom's number is its place in the cell, and a bonded neighbour is any atom within about 1.3 times the sum of the covalent radii, which at a saddle can be a mere contact. Energies count from the surface before the step, with any arriving gas far away. A slab's gap and edges are those of the whole thin slab at its k-points, surface states and underside included, so they aren't the material's own. Those points omit Γ, so they can overstate even the slab's gap, and serve only to compare states. Where a molecule has no bound empty level, its LUMO is a state of its box. The dipole is the whole cell's, and is positive where its positive end is on top. Bader's charges are from VASP's smooth valence density, in basins that critic2 found, and in tests lay up to 0.23 e from those of our DFT code (about 6% of Si's, and 10% of H's). ", "in_order": [{"state": "the surface before the step", "is": "a minimum", "bonded_neighbours_Å": {"P2": "Ga5 2.31, Ga4 2.31, Ga14 2.37", "Ga5": "P2 2.31, P3 2.31, P17 2.32"}, "bader_charges_e": {"P2": -0.76, "Ga5": 0.8}, "gap_eV": {"r²SCAN+rVV10": 1.87, "HSE06-D3(BJ)": 2.34}, "band_edges_from_the_vacuum_eV": {"r²SCAN+rVV10": {"highest_filled": -5.79, "lowest_empty": -3.92}, "HSE06-D3(BJ)": {"highest_filled": -6.03, "lowest_empty": -3.69}}, "dipole_e_Å": -0.24}, {"state": "the arriving gas", "is": "a molecule of ZnC₄H₁₀", "lengths_Å": {"Zn73–C74": 1.93}, "bonded_neighbours_Å": {"Zn73": "C74 1.93, C81 1.93", "C74": "H79 1.10, H80 1.10, C75 1.53, Zn73 1.93"}, "bader_charges_e": {"Zn73": 0.75, "C74": -0.28}, "homo_lumo_gap_eV": {"r²SCAN+rVV10": 5.1, "HSE06-D3(BJ)": 5.47}}, {"state": "the adsorbed complex", "is": "a minimum off the path, the lowest that was found with the gas whole, which may lie at another site", "energy_eV": -1.13, "lengths_Å": {"Zn73–C74": 2.0, "Zn73–P2": 2.74, "C74–Ga11": 2.49}, "bonded_neighbours_Å": {"P2": "Ga4 2.32, Ga5 2.32, Ga14 2.37, Zn73 2.74", "Ga11": "P8 2.34, P9 2.34, P23 2.35, C74 2.49", "Zn73": "C81 1.96, C74 2.00, P2 2.74", "C74": "H79 1.10, H80 1.10, C75 1.52, Zn73 2.00, Ga11 2.49"}, "bader_charges_e": {"P2": -0.84, "Ga11": 0.89, "Zn73": 0.78, "C74": -0.32, "sum over the atoms from the gas": 0.02}, "gap_eV": {"r²SCAN+rVV10": 1.9, "HSE06-D3(BJ)": 2.37}, "dipole_e_Å": 0.0, "other_bonds_since_the_reactants": "Ga11–C74 formed"}, {"state": "the path's start", "is": "no minimum, but the point from which DFT's free relaxation began, as the potential's search placed it", "energy_eV": -0.37, "lengths_Å": {"Zn73–P2": 4.13, "C74–Ga5": 4.1, "Zn73–C74": 1.94}}, {"state": "the path's end", "is": "a minimum", "energy_eV": -1.79, "lengths_Å": {"Zn73–P2": 2.26, "C74–Ga5": 1.99, "Zn73–C74": 4.93}, "bonded_neighbours_Å": {"P2": "Zn73 2.26, Ga4 2.32, Ga14 2.37, Ga5 2.48", "Ga5": "C74 1.99, P3 2.36, P17 2.40, P2 2.48", "Zn73": "C81 1.94, P2 2.26", "C74": "H79 1.09, H80 1.10, C75 1.52, Ga5 1.99"}, "bader_charges_e": {"P2": -0.88, "Ga5": 0.98, "Zn73": 0.67, "C74": -0.31, "sum over the atoms from the gas": 0.04}, "gap_eV": {"r²SCAN+rVV10": 1.9, "HSE06-D3(BJ)": 2.38}, "dipole_e_Å": 0.04}]}, "structures": {"about": "Positions in Å of the reacting groups and the atoms that hold them, with the vacuum along +z. The slab is periodic in its plane, so two bonded atoms may be printed a cell apart. The minima and saddles are r²SCAN+rVV10's.", "the path's start": "P2 3.84 1.15 15.20; P3 7.69 1.15 15.20; Ga4 1.92 2.28 14.59; Ga5 5.77 2.30 14.61; Ga14 3.84 -0.05 13.14; P17 5.77 4.03 13.06; Zn73 5.69 1.56 18.87; C74 5.67 3.46 18.54; C75 6.67 4.21 19.44; H76 6.60 5.30 19.32; H77 6.51 3.99 20.50; H78 7.71 3.93 19.22; H79 5.85 3.72 17.49; H80 4.65 3.81 18.76; C81 5.71 -0.27 19.51; C82 5.78 -1.40 18.48; H83 5.77 -2.39 18.97; H84 4.93 -1.37 17.79; H85 6.69 -1.34 17.88; H86 6.55 -0.35 20.21; H87 4.81 -0.38 20.13", "the path's end": "P2 3.85 1.29 14.94; P3 7.69 1.07 15.19; Ga4 1.83 2.34 14.50; Ga5 5.92 2.64 15.14; Ga14 3.85 -0.06 13.00; P17 5.77 3.94 13.13; Zn73 2.91 -0.27 16.27; C74 5.82 3.66 16.84; C75 7.14 3.66 17.62; H76 7.05 4.24 18.55; H77 7.45 2.65 17.89; H78 7.95 4.11 17.04; H79 5.51 4.68 16.61; H80 5.02 3.21 17.44; C81 2.18 -1.54 17.54; C82 3.22 -2.19 18.44; H83 2.75 -2.83 19.20; H84 3.91 -2.82 17.88; H85 3.82 -1.45 18.98; H86 1.47 -0.93 18.12; H87 1.55 -2.30 17.05"}, "run_times": ["relaxations with the learned potential PET-MAD and D3(BJ) (72 atoms): 32 s on 8 vCPUs (AMD EPYC).", "search for the step's paths with the learned potential PET-MAD and D3(BJ) (87 atoms): 2,157 s on 16 vCPUs (Intel Xeon).", "r²SCAN+rVV10 relaxation in VASP, with the learned potential PET-MAD choosing the steps, 4 runs (72 to 87 atoms): 730 to 3,145 s each on 32 vCPUs (AMD EPYC, Intel Xeon).", "r²SCAN+rVV10 single point in VASP, after a rough start in RPBE, 6 runs (72 to 87 atoms): 518 to 1,235 s each on 32 vCPUs (AMD EPYC, Intel Xeon).", "r²SCAN+rVV10 relaxation of a molecule in VASP, with the learned potential PET-MAD choosing the steps, 2 runs (15 atoms): 223 to 4,083 s each on 8 vCPUs (AMD EPYC).", "r²SCAN+rVV10 single point of a molecule in VASP, after a rough start in RPBE (15 atoms): 162 s on 8 vCPUs (AMD EPYC).", "r²SCAN+rVV10 search for saddles and their ends in VASP, with the learned potential PET-MAD choosing the steps (87 atoms): 20,630 s on 32 vCPUs (AMD EPYC).", "rev-vdW-DF2 single point of a molecule in VASP, after a rough start in RPBE (15 atoms): 94 s on 8 vCPUs (AMD EPYC).", "RPBE single point of a molecule in VASP, after a rough start in RPBE (15 atoms): 50 s on 8 vCPUs (Intel Xeon).", "HSE06-D3(BJ) single point of a molecule in VASP, after a rough start in RPBE (15 atoms): 84 s on 8 vCPUs (AMD EPYC).", "rev-vdW-DF2 single point in VASP, after a rough start in RPBE, 3 runs (72 to 87 atoms): 265 to 400 s each on 32 vCPUs (AMD EPYC).", "RPBE single point in VASP, after a rough start in RPBE, 3 runs (72 to 87 atoms): 175 to 378 s each on 32 vCPUs (AMD EPYC).", "HSE06-D3(BJ) single point in VASP, after a rough start in RPBE, 3 runs (72 to 87 atoms): 1,554 to 2,462 s each on 32 vCPUs (AMD EPYC).", "r²SCAN+rVV10 force constants by finite differences in VASP, 3 runs (72 to 87 atoms): 5,580 to 27,331 s each on 32 vCPUs (AMD EPYC, Intel Xeon).", "r²SCAN+rVV10 force constants by finite differences in VASP (15 atoms): 4,664 s on 8 vCPUs (AMD EPYC)."]}